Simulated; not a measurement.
{"formula": "Pd13In3", "space_group": "Amm2", "property": "relaxed structure and formation energy", "method": {"name": "r²SCAN", "program": "dft", "known_error": "On alloys and other crystals with few anions or none in our tests, it missed measured formation enthalpies by 0.05 eV per atom and volumes by 1.5% on average. Its competing phases and elements may have used any of our builds. Put on one zero, their energies agreed within 0.13 meV per atom in nine of ten, but about one magnetic run in fifty ended in another state."}, "notes": ["A learned potential took the relaxation's first steps, and DFT finished it. No distortion of lower symmetry was looked for, except any that an order of spins or orbitals brings, so the crystal may be unstable against one.", "The hull is built from a list of measured and predicted phases of these elements, in the same method. Most of those were relaxed by a learned potential and then loosely by DFT, which in a few left the potential's cell as it was.", "In our tests the cohesive energies of 22 transition metals missed by 0.4 eV per atom on average, and a compound carries its elements' errors in proportion.", "The states at the Fermi level are averaged over about 0.1 eV.", "A label such as Pd1 counts that element's sites, in the structure's order.", "The formation energy is relative to fcc Pd (ferromagnetic in r²SCAN, unlike the real metal; the moments lower that metal by about 10 meV per Pd atom) and tetragonal In.", "Our list of phases has no other structure of this formula, so none was compared."], "values": {"formation_energy_eV_per_atom": -0.353, "energy_above_hull_meV_per_atom": 35, "cohesive_energy_eV_per_atom": 4.13, "band_gap_eV": 0.0, "states_at_fermi_level_per_eV_per_atom": 0.55, "unenhanced_sommerfeld_coefficient_mJ_per_K2_per_mol_of_atoms": 1.28, "density_g_per_cm3": 11.39, "volume_Å3_per_atom": 15.75, "magnetic_order": "none", "dimensions_of_bonding": 3, "is_polar": true, "nearest_neighbours_Å": {"Pd–In": 2.72, "Pd–Pd": 2.74}, "neighbours": {"Pd1, Pd2, Pd3 and Pd5": "10 Pd at 2.74 to 2.91 Å and 2 In at 2.73 to 2.92 Å [cuboctahedron]", "Pd4": "1 In at 2.72 Å and 11 Pd at 2.77 to 2.91 Å [cuboctahedron]", "Pd6": "4 In (3 at 2.76 and 1 at 2.83 Å) and 8 Pd at 2.79 to 2.95 Å [cuboctahedron]", "Pd7": "9 Pd at 2.75 to 2.95 Å and 3 In (2 at 2.76 and 1 at 2.82 Å) [cuboctahedron]", "In1": "10 Pd (2 at 2.72, 6 at 2.76 and 2 at 2.83 Å) and 2 In at 3.23 Å [cuboctahedron]", "In2": "11 Pd at 2.73 to 2.92 Å and 1 In at 3.23 Å [cuboctahedron]"}, "lowest_mixture_of_other_formulas": [{"formula": "Pd4In", "space_group": "I4/m", "share_of_atoms": 0.859, "formation_energy_eV_per_atom": -0.414, "structure_is_from": "our own calculations"}, {"formula": "Pd8In", "space_group": "I4/mmm", "share_of_atoms": 0.141, "formation_energy_eV_per_atom": -0.231, "structure_is_from": "Alexandria"}], "energy_above_that_mixture_meV_per_atom": 35}, "structure": {"cell": {"a": 8.144, "b": 7.598, "c": 8.142}, "sites": [["Pd", "2a", 0, 0, 0], ["Pd", "2a", 0, 0, 0.4926], ["Pd", "2b", 0.5, 0, 0.0019], ["Pd", "4c", 0.25, 0, 0.2373], ["Pd", "4d", 0, 0.2463, 0.2454], ["Pd", "4e", 0.5, 0.2291, 0.7339], ["Pd", "8f", 0.2507, 0.2429, 0.4957], ["In", "2b", 0.5, 0, 0.4596], ["In", "4c", 0.2378, 0, 0.757]], "relaxed_in": "r²SCAN", "before_relaxation": {"source": "a calculated one from the Alexandria database", "space_group": "Amm2", "cell": {"a": 8.184, "b": 7.702, "c": 8.238}, "sites": [["Pd", "2a", 0, 0, 0], ["Pd", "2a", 0, 0, 0.4915], ["Pd", "2b", 0.5, 0, 0.001], ["Pd", "4c", 0.2504, 0, 0.2364], ["Pd", "4d", 0, 0.2461, 0.2448], ["Pd", "4e", 0.5, 0.2305, 0.7335], ["Pd", "8f", 0.2504, 0.2429, 0.4954], ["In", "2b", 0.5, 0, 0.4603], ["In", "4c", 0.2378, 0, 0.7566]]}}, "notes_on_the_results": {"notes": ["The relaxed crystal is itself among the listed phases, one from Alexandria.", "No lower state came from starting with parallel or opposed spins."]}, "run_times": {"relaxation_and_ground_state": ["The learned potential PET-MAD, first guess at the structure, which DFT may not use (16 atoms): 11 s on 4 vCPUs (AMD EPYC).", "r²SCAN single point, 2 runs (16 atoms): 25 s (144 k-points, light settings) and 39 s (32 k-points, spin-polarised) on 4 vCPUs (AMD EPYC).", "r²SCAN single point, 12 runs (16 atoms): from 16 s to 40 s (both of those: 144 k-points, spin-polarised, light settings) on 16 vCPUs, summing to 4.2 min.", "r²SCAN relaxation, 2 runs (16 atoms, 4 steps): 20 s (150 k-points) and 38 s (392 k-points) on 16 vCPUs.", "r²SCAN single point with band energies (16 atoms, 192 k-points, bands at 172 k-points): 56 s on 16 vCPUs (Intel Xeon).", "Together these used 1.7 vCPU-hours."]}}